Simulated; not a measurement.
{"formula": "Ni6Ga2B", "space_group": "Fm-3m", "property": "relaxed structure and formation energy", "method": {"name": "r²SCAN", "program": "dft", "known_error": "On alloys and other crystals with few anions or none in our tests, it missed measured formation enthalpies by 0.05 eV per atom and volumes by 1.5% on average. Its competing phases and elements may have used any of our builds. Put on one zero, their energies agreed within 0.13 meV per atom in nine of ten, but about one magnetic run in fifty ended in another state."}, "notes": ["A learned potential took the relaxation's first steps, and DFT finished it. No distortion of lower symmetry was looked for, except any that an order of spins or orbitals brings, so the crystal may be unstable against one.", "The hull is built from a list of measured and predicted phases of these elements, in the same method. Most of those were relaxed by a learned potential and then loosely by DFT, which in a few left the potential's cell as it was.", "In our tests the cohesive energies of 22 transition metals missed by 0.4 eV per atom on average, and a compound carries its elements' errors in proportion.", "The states at the Fermi level are averaged over about 0.1 eV.", "Our list of phases has no other structure of this formula, so none was compared."], "values": {"formation_energy_eV_per_atom": -0.313, "energy_above_hull_meV_per_atom": 21, "cohesive_energy_eV_per_atom": 4.73, "band_gap_eV": 0.0, "states_at_fermi_level_per_eV_per_atom": 0.53, "unenhanced_sommerfeld_coefficient_mJ_per_K2_per_mol_of_atoms": 1.25, "density_g_per_cm3": 8.64, "volume_Å3_per_atom": 10.73, "magnetic_order": "none", "dimensions_of_bonding": 3, "is_polar": false, "nearest_neighbours_Å": {"Ni–B": 1.89, "Ni–Ga": 2.58}, "neighbours": {"Ni": "1 B at 1.89 Å, 8 Ni (4 at 2.48 and 4 at 2.67 Å) and 4 Ga at 2.58 Å", "Ga": "12 Ni at 2.58 Å [cuboctahedron]", "B": "6 Ni at 1.89 Å [BNi₆ octahedron]"}, "shortest_distances_of_other_pairs_Å": {"Ga–Ga": 3.64}, "lowest_mixture_of_other_formulas": [{"formula": "Ni20Ga3B6", "space_group": "Fm-3m", "share_of_atoms": 0.537, "formation_energy_eV_per_atom": -0.319, "structure_is_from": "the Materials Project"}, {"formula": "Ni5Ga3", "space_group": "Cmmm", "share_of_atoms": 0.296, "formation_energy_eV_per_atom": -0.359, "structure_is_from": "the Materials Project"}, {"formula": "Ni2Ga", "space_group": "Pmma", "share_of_atoms": 0.167, "formation_energy_eV_per_atom": -0.333, "structure_is_by_analogy": true}], "energy_above_that_mixture_meV_per_atom": 21}, "structure": {"cell": {"a": 7.282}, "sites": [["Ni", "24e", 0.2596, 0, 0], ["Ga", "8c", 0.25, 0.25, 0.25], ["B", "4a", 0, 0, 0]], "relaxed_in": "r²SCAN", "before_relaxation": {"source": "a calculated one from the Alexandria database", "space_group": "Fm-3m", "cell": {"a": 7.372}, "sites": [["Ni", "24e", 0.2595, 0, 0], ["Ga", "8c", 0.25, 0.25, 0.25], ["B", "4a", 0, 0, 0]]}}, "notes_on_the_results": {"notes": ["The formation energy is relative to ferromagnetic fcc Ni, α-Ga and α-rhombohedral B.", "The relaxed crystal is itself among the listed phases, one from Alexandria.", "No lower state came from starting with parallel spins."]}, "run_times": {"relaxation_and_ground_state": ["The learned potential PET-OMat, first guess at the structure, which DFT may not use (9 atoms): 8 s on 4 vCPUs (AMD EPYC).", "r²SCAN single point, 5 runs (9 atoms): from 2 s (7×7×7 k-mesh, light settings) to 10 s (5×5×5 k-mesh, spin-polarised) on 4 vCPUs (AMD EPYC), summing to 32 s.", "r²SCAN relaxation (9 atoms, 7×7×7 k-mesh, 5 steps): 5 s on 4 vCPUs (AMD EPYC).", "r²SCAN single point with band energies (9 atoms, 8×8×8 k-mesh, bands at 96 k-points): 14 s on 4 vCPUs (AMD EPYC).", "Together these used 3.9 vCPU-minutes."]}}